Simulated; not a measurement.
{"formula": "CuBSeS", "space_group": "Cc", "property": "vacancy", "of": {"defect": "B vacancy", "ends_as": "Cu on B's site, 4.7 Å from a vacancy of Cu", "charge": 0}, "method": {"name": "r²SCAN supercell, relaxed in a fixed cell", "program": "dft", "known_error": "In 25 pure metals the vacancy's energy was 0.3 eV from the measured one on average and up to 1.1 eV off, and five vacancies other than O's in compounds with a gap were 0.2 to 1.1 eV too low; no alloy or metallic compound was checked, and of magnetic compounds only two oxides, whose O vacancies were 0.3 and 0.9 eV too high."}, "notes": ["It is in a supercell of 64 atoms that repeats every 10.3 Å.", "In the compound the chemical potential of B is at most its element's, and wherever it is lower, the vacancy costs less by as much.", "This functional tends to spread holes that may really be localised, with a distortion and a deep level, and no starting structure was made to localise a single one.", "Only the neutral defect was calculated, though in a crystal with a gap a charged one may cost less.", "The remaining notes are on the crystal's structure and ground state.", "r²SCAN puts Cu's and Ag's filled d levels too high, so such a compound's gap is typically 0.6 to 1.1 eV too narrow, and can close."], "structure": {"cell": {"a": 7.272, "b": 7.272, "c": 5.846, "beta": 127.08}, "sites": [["Cu", "4a", 0, 0.137, 0], ["B", "4a", 0.0228, 0.385, 0.5011], ["Se", "4a", 0.165, 0.1479, 0.7502], ["S", "4a", 0.1161, 0.4019, 0.2516]], "relaxed_in": "r²SCAN", "starting_structure": "a calculated one from the Open Quantum Materials Database"}, "values": {"formation_energy_with_its_atom_put_in_its_element_eV": 0.6, "the_same_with_no_atom_moved_eV": 1.75, "element_as": "α-rhombohedral B (space group R-3m)", "change_of_net_moment_muB": null}, "ground_state": {"method": "r²SCAN", "program": "dft", "energy_above_hull_meV_per_atom": 35, "magnetic_order": "none"}, "notes_on_the_results": {"notes": ["Relaxing moves the nearest atoms: 2 S by 0.27 Å outwards; 2 Se by 0.19 Å outwards on average. One Cu atom moves into the empty site and leaves its own, so the defect is an antisite, 4.7 Å from a vacancy of Cu. The distances that shorten by 0.4 Å or more, to under 3.6 Å, are 1 Cu–Se from 3.84 to 2.31 Å, 1 Cu–S from 6.05 to 2.18 Å, 1 Cu–S from 3.89 to 2.18 Å, 1 Cu–Se from 6.06 to 2.33 Å, 1 Cu–Cu from 7.37 to 3.43 Å, 2 Cu–Cu from 5.88 to 3.47 Å and 1 more, which may include new bonds.", "It has no moment in this cell, where both spins share an odd number of electrons equally, though a lone vacancy would have at least one unpaired. A state with another net moment lies within 0.01 eV of this one, so its moment is unsure. The crystal's gap in r²SCAN is 1.65 eV, and the vacancy leaves 3.0 holes in the valence band or near it. Electrons or holes crowd the band of so small a cell, and an estimate of that, 0.14 eV, has been taken off the energy. Even so, the vacancy's energy can lie 0.5 eV from a lone one's.", "A learned potential (PET-OMat) gave DFT its first guess, and found no other low minimum by pushing the atoms around this vacancy. Eight further starting structures for DFT had a new bond between two of the vacancy's anions, or one anion moved into the empty site. Those gave no clearly lower form. The potential also relaxed nearby atoms of other elements into the empty site. Only its lowest result was a further starting structure for DFT, with one Cu moved in from 4.7 Å away, though the nearest Cu lies at 3.4 Å. That led to the lowest form. No run began with a new bond between the anions around the site that the Cu left, which might lower the form with the moved Cu. A form with the site still empty could persist behind a barrier, which wasn't calculated. Such a search can miss a still lower form. Also relaxed: the same site from its first guess, 0.61 eV higher (its largest move is B's 0.12 Å); the same site from a starting structure with bonded anions, 1.82 eV higher (its largest move is B's 0.87 Å and its shortest new contact is B–Cu at 2.30 Å). Part of that comparison is only on the relaxation's coarser k-points."]}, "run_times": {"this_property": ["The learned potential PET-OMat, relaxations of a supercell with a vacancy (63 atoms, 1 defect position): 45 s on 16 vCPUs (AMD EPYC).", "r²SCAN relaxation in a fixed cell, 11 runs (63 atoms, 9 k-points): from 23 s (5 steps) to 2.5 min (11 steps) on 16 vCPUs, summing to 19 min.", "r²SCAN single point, 20 runs (63 atoms): from 30 s (9 k-points) to 2.9 min (9 k-points, spin-polarised) on 16 vCPUs, summing to 29 min.", "r²SCAN single point, 2 runs (8 atoms): 7 s (128 k-points) and 9 s (72 k-points) on 4 vCPUs (Intel Xeon 6975P-C).", "r²SCAN relaxation in a fixed cell, 2 runs (9 k-points): 2.8 min (64 atoms, 5 steps) and 4.4 min (63 atoms, 4 steps) on 4 vCPUs (Intel Xeon).", "r²SCAN single point, 5 runs (63 atoms): from 2.4 min to 6.5 min (both of those: 9 k-points, spin-polarised) on 4 vCPUs (Intel Xeon), summing to 22 min.", "Together these used 15 vCPU-hours.", "Its runs, timed or not, include those on the perfect crystal, but not any shared ones behind its element's energy.", "Besides those, the learned potential PET-OMat, relaxations with an atom of another element moved into the empty site: 5 min on 16 vCPUs (Intel Xeon), for 64 vacancies at once."]}}